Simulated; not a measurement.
{"formula": "MgZnSe2", "space_group": "Pmn2_1", "property": "point defect", "of": {"defect": "Co on Mg's site"}, "method": {"name": "HSE06 supercell at one k-point, with the atoms held where r²SCAN+rVV10 left them after a search in PBEsol, and corrected for its size", "program": "VASP 6.6.1, with our DFT code for the band gap and the permittivities, and pydefect 0.10.1 for the correction", "known_error": "Twelve levels of V to Ni in five semiconductors, none an oxide or halide, lay 0.2 eV too near the valence band on average and up to 0.75."}, "notes": ["Charges from +3 to −3 were calculated, in a supercell of 48 atoms whose images lie 10.0 Å apart. There, at one mean-value k-point, away from Γ, VASP relaxed 37 defect structures with PBEsol, and then, with r²SCAN+rVV10, the best at each charge that the defect held. A relaxation stops, often at its first step in the second functional, once it is predicted to gain under 4 meV more in the first or 8 meV in the second, and that gain is counted. One that runs out of steps may have up to 50 meV left. The size correction (after Kumagai and Oba) uses a static permittivity of 7.8 to 8.0 by axis.", "VASP then ran HSE06 on four of the defect's structures and on the perfect cell, with the atoms held. Those are the states that were stable in r²SCAN or might become so, with any other spin that lay lowest in PBEsol but that neither of the two could hold, and the hybrid hasn't tested any other charge. The valence-band top is the perfect cell's highest level, moved by r²SCAN's step from its k-point to the true top, and the gap of 3.0 eV is HSE06's by our DFT code.", "Where Co has a partly filled d or f shell, its levels are less sure, since its structures and spins come from semilocal functionals, and a hybrid too can misplace such a shell.", "Only the nearest neighbours are listed, so longer bonds may be left out.", "The remaining notes are on the crystal's structure and ground state.", "The gap in r²SCAN+rVV10 is typically 20 to 30% too narrow, by our tests."], "caution": "Some of these results are doubtful; see the notes after them.", "structure": {"cell": {"a": 4.08, "b": 8.203, "c": 5.783}, "sites": [["Mg", "2a", 0, 0.1315, 0], ["Zn", "2a", 0, 0.6188, 0.004], ["Se", "2a", 0, 0.3832, 0.264], ["Se", "2a", 0, 0.8679, 0.2374]], "relaxed_in": "r²SCAN+rVV10", "starting_structure": "a calculated one from the Alexandria database"}, "values": {"host_band_gap_eV": 2.98, "stable_charges": [0, -1], "transition_levels": [{"charges": "0/-1", "above_valence_band_eV": 2.88, "below_conduction_band_eV": 0.1}]}, "ground_state": {"method": "r²SCAN+rVV10", "program": "our DFT code", "energy_above_hull_meV_per_atom": 25, "magnetic_order": "none"}, "notes_on_the_results": {"notes": ["As the Fermi level rises through the gap, the defect's charge goes from 0 to −1. (0/−1) lies 2.88 eV above the valence-band top and 0.10 eV below the conduction-band bottom. No positive state was found to be stable in the gap (though the crossing (+1/0) lies only 0.41 eV inside the valence band).", "Counting from the valence-band top, the study from r²SCAN+rVV10's energies, in the same gap, has (+1/0) at 0.11 eV; (0/−1) at 2.63 eV.", "At a charge of 0, with three unpaired electrons and 94% of the atoms' spin on one Co, it has 4 Se at 2.44 Å, where Mg had 4 Se at 2.55 Å. At a charge of −1, with two unpaired electrons and 98% of the atoms' spin on one Co, it has 4 Se at 2.41 to 2.46 Å, where Mg had 4 Se at 2.55 Å.", "The level (0/−1) lies so near the conduction-band bottom that the charge −1 may not be stable. HSE06 often makes so wide a gap too narrow, by a few tenths of an eV or, in the widest, by over 2 eV, so levels may lie further from one edge or both than is given, and one just inside the true gap may be missed.", "Another form of this crystal is 1 meV per atom lower, so this one may be unstable to a distortion that this supercell can't hold."]}, "run_times": {"this_property": ["Our DFT code, r²SCAN single point, 2 runs (8 atoms): 10 s (48 k-points) and 13 s (210 k-points) on 4 vCPUs.", "Our DFT code, r²SCAN single point with band energies, 3 runs (8 atoms): from 6 s (48 k-points, bands at 4 k-points) to 13 s (48 k-points, bands at 87 k-points) on 4 vCPUs (AMD EPYC), summing to 26 s.", "Our DFT code, HSE06 single point (8 atoms, 64 k-points): 44 s on 16 vCPUs (Intel Xeon).", "Our DFT code, r²SCAN DFPT Γ-point phonons, permittivity and Born charges with their ground state (8 atoms, 80 k-points, 350-point k-mesh for the density and further k-points of its own for the field's response): 2.2 min on 4 vCPUs (AMD EPYC 9R45).", "pydefect, finite-size charge corrections, 45 runs: 2 to 3 s each on 4 vCPUs, summing to 99 s.", "Its runs, timed or not, include those on the perfect crystal, and the semilocal search for the defect's structures."]}}